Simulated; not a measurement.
{"formula": "PdSe", "space_group": "P4_2/mbc", "property": "an insulator's band gap by Slater's half-occupation idea, a semilocal stand-in for GW", "method": {"name": "the DFT-1/2 method, starting from the crystal as relaxed in r²SCAN", "program": "VASP 6.6.1; Quantum ESPRESSO 7.5 for the free atoms' tabulated potentials", "run_in": "PBEsol-1/2", "in_general": "Ferreira, Marques and Teles's method (2008) adds to PBEsol the change in an atom's potential on losing half an electron, cut off to give the widest gap. It is self-consistent, without spin–orbit coupling. Against Tran and Blaha's measured gaps (2017), ours average 0.3 eV too wide for 32 semiconductors (at worst 1.0), and too narrow for five wide-gap oxides (0.5), seven wide-gap halides (1.0), and copper(I) oxide and halides (0.9). Quantum ESPRESSO's atomic code gives that change in the potential, and VASP the levels. Our own scripts trim the change, add it to the PAW data, choose the shells and radii, and find the band edges.", "caveats": ["Its base functional and its rule for d shells were kept here partly because the alternatives overshot measured gaps further, and this crystal may have been among those compared."]}, "notes": ["In plain PBEsol, the valence top's projection on the atoms' orbitals is 61% Pd d and 33% Se p. Half an electron was taken from each of Pd 4d and Se 4p."], "caution": "Some of these results are doubtful; see the notes after them.", "structure": {"cell": {"a": 11.688, "c": 7.057}, "sites": [["Pd", "8g", 0.1128, 0.6128, 0.25], ["Pd", "8h", 0.0448, 0.1303, 0], ["Pd", "8h", 0.2314, 0.3578, 0], ["Se", "8g", 0.4036, 0.9036, 0.25], ["Se", "16i", 0.1103, 0.823, 0.2245]], "relaxed_in": "r²SCAN", "starting_structure": "a measured one from the Crystallography Open Database"}, "values": {"band_gap_in_PBEsol-1/2_in_eV": 0.43, "excess_of_the_least_direct_gap_over_the_band_gap_in_PBEsol-1/2_in_eV": 0.16}, "notes_on_the_results": {"notes": ["Band gap in PBEsol-1/2, by VASP, on the structure that r²SCAN gave: 0.43 eV, indirect, from Γ to a point near k = (0.44, 0, 0.5). The least direct gap is 0.59 eV, at a point near k = (0.42, 0, 0.5). Here k is in the reciprocal axes of the conventional cell.", "The radii were scanned on a coarser k-mesh, where plain PBEsol gives a gap of 0.15 eV. Each shell was scanned with the other kept shells corrected. With Pd 4d's potential cut off at 1.83, 2.14 and 2.51 Å, the gap is 0.40, 0.41 and 0.30 eV, against 0.17 without it, so 2.01 Å was taken, at the peak of a curve through those. With Se 4p's potential cut off at 1.43, 1.67 and 1.95 Å, the gap is 0.35, 0.43 and 0.30 eV, against 0.10 without it, so 1.64 Å was taken, at the peak of a curve through those.", "With the correction, the projection is 65% Pd d and 30% Se p at the valence top, and 63% Pd d and 22% Se p at the conduction bottom. Both edges have much Pd d in them. The correction lowers all of a shell's orbitals alike, so the method is unreliable for such a gap.", "Band gap in r²SCAN itself, by our DFT code in the ground state: 0.35 eV, indirect, from Γ to a point near k = (0.47, 0, 0.5)."], "on_the_method": {"caveats": ["With the correction, the projection is 65% Pd d and 30% Se p at the valence top, and 63% Pd d and 22% Se p at the conduction bottom. Both edges have much Pd d in them. The correction lowers all of a shell's orbitals alike, so the method is unreliable for such a gap."]}}, "run_times": {"this_calculation": ["VASP, PBEsol-1/2 ground state and band-edge search, with the coarser runs that choose the correction (48 atoms, 24 k-points): 2.9 h on 60 vCPUs (AMD EPYC)."]}}